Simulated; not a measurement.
{"formula": "Y4AuGe8", "space_group": "Pmm2", "property": "Mössbauer parameters", "of": {"nucleus": "197Au"}, "method": {"name": "r²SCAN", "program": "dft", "known_error": "Those of linear gold(I) were 11 to 38% too small, and those of square-planar gold(III) up to 1.9 mm/s off, most of all where the measured one is near zero."}, "notes": ["Spin–orbit coupling is left out, which can move the gradients at and beside Au. In our tests it moved some heavy elements' by next to nothing, and Bi's in Bi₂Se₃ by over half.", "The line was fitted to shifts from −1.47 to +2.45 mm/s, so one outside that range may be further off."], "values": {"sites": {"Au": {"isomer_shift_mm_per_s": null, "quadrupole_splitting_mm_per_s": -0.45, "Vzz_1e21_V_per_m2": -3.91, "asymmetry": 0.68, "Vzz_axis": "along c (towards a neighbouring Ge)"}}}, "structure": {"cell": {"a": 3.929, "b": 4.049, "c": 17.233}, "sites": [["Y", "1a", 0, 0, 0], ["Y", "1b", 0, 0.5, 0.4762], ["Y", "1c", 0.5, 0, 0.2028], ["Y", "1d", 0.5, 0.5, 0.6835], ["Au", "1a", 0, 0, 0.7612], ["Ge", "1a", 0, 0, 0.3441], ["Ge", "1a", 0, 0, 0.6163], ["Ge", "1b", 0, 0.5, 0.1492], ["Ge", "1b", 0, 0.5, 0.8622], ["Ge", "1c", 0.5, 0, 0.527], ["Ge", "1c", 0.5, 0, 0.8632], ["Ge", "1d", 0.5, 0.5, 0.0565], ["Ge", "1d", 0.5, 0.5, 0.3354]], "relaxed_in": "r²SCAN", "starting_structure": "a calculated one from the Alexandria database"}, "ground_state": {"method": "r²SCAN", "program": "dft", "energy_above_hull_meV_per_atom": 68, "magnetic_order": "none"}, "notes_on_the_results": {"notes": ["The parameters are for atoms at rest. Velocities are for the γ ray of 77.3 keV. The splitting has the sign of eQVzz, for the ground level's tabulated quadrupole moment Q of +547 mb (Stone, IAEA, INDC(NDS)-0833, 2021).", "At Au the isomer shift comes out as +3.53 mm/s.", "At Au, a coarser mesh of k-points changes the quadrupole splitting by 0.02 mm/s.", "By Löwdin's projections in the DFT code, Au's d orbitals hold 9.53 electrons, and dxy + dx²−y² − (dxz + dyz)/2 − dz² is +0.03, with z along the axis of Vzz. These counts move charge from anions to cations, so they compare only between sites with like neighbours, and to about 0.03 electron. A positive imbalance makes Vzz more positive, but uneven p orbitals, which aren't counted, often outweigh it.", "The isomer shift is against a source in Pt, from the density at the nucleus by a straight line that is fitted to the measured shifts of 12 sites. It misses those by nearly a fifth of their range, so the shift isn't given as a value."]}, "run_times": {"this_property": ["r²SCAN single point with electric field gradients (13 atoms, 702 k-points): 4.7 min on 4 vCPUs (Intel Xeon).", "r²SCAN single point with electric field gradients on a coarser k-mesh as a check (13 atoms, 324 k-points): 2.7 min on 4 vCPUs (Intel Xeon).", "r²SCAN single point (13 atoms, 324 k-points): 18 s on 16 vCPUs (AMD EPYC).", "Together these used 34 vCPU-minutes."]}}